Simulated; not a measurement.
{"formula": "Cs4ScPu3S8", "space_group": "R-3m", "property": "band gap", "method": {"name": "HSE06, without phonons or spin–orbit coupling", "program": "dft", "known_error": "We have no test on such magnets, and in our tests on four magnetic dioxides of actinides HSE06 missed the measured gap by 0.3 eV on average."}, "notes": ["Whether the gap is direct is left open, since the calculated cell is nearly 4 copies of a smaller one, whose bands it folds together.", "Spin–orbit coupling, which is left out, splits a partly filled f shell, and may change this gap markedly.", "The remaining notes are on the crystal's structure and ground state.", "A partly filled 5f shell has several states in r²SCAN, and a calculation can end in one that is up to 0.1 eV per atom above the lowest, with another gap and another ranking of the magnetic orders.", "r²SCAN puts the filled 5f levels of plutonium too high and the empty ones too low, so the real gap may be much wider than r²SCAN's.", "r²SCAN+rVV10 can choose the wrong magnetic order, or give one to a crystal that really has none."], "caution": "The crystal's structure or ground state is in some doubt; see the notes after the results.", "structure": {"cell": {"a": 8.183, "c": 23.955}, "sites": [["Cs", "3a", 0, 0, 0], ["Cs", "9e", 0.5, 0, 0], ["Sc", "3b", 0, 0, 0.5], ["Pu", "9d", 0.5, 0, 0.5], ["S", "6c", 0, 0, 0.229], ["S", "18h", 0.1587, 0.8413, 0.5598]], "relaxed_in": "r²SCAN+rVV10", "starting_structure": "a calculated one from the Alexandria database"}, "values": {"band_gap_eV": 2.01, "gap_type": null, "least_direct_gap_eV": null, "band_gap_with_spin_orbit_eV": null}, "ground_state": {"method": "r²SCAN+rVV10", "program": "dft", "energy_above_hull_meV_per_atom": 9, "band_gap_eV": 0.68, "band_gap_with_spin_orbit_eV": 0.47, "magnetic_order": "ferromagnetic", "kind_of_order_is_decided_in_this_method": false}, "notes_on_the_results": {"notes": ["HSE06 with spin–orbit coupling isn't set up here for magnets. The change that the coupling makes in r²SCAN+rVV10 would leave a gap of 1.79 eV, but what it does to this partly filled shell there needn't hold in HSE06.", "The remaining notes are on the crystal's structure and ground state.", "The ground state's moments on plutonium are the spins alone, without the orbital moments that spin–orbit coupling brings. The real moments on plutonium, and their order, may be quite different, or they may vanish.", "The magnetic order is undecided, since the lowest states are too close to rank with confidence."]}, "run_times": {"this_property": ["HSE06 single point with band energies, 2 runs (16 atoms, 16 k-points, bands at 5 k-points, spin-polarised): 4.2 to 7.0 min each on 16 vCPUs.", "PBEsol+U single point, 2 runs (16 atoms, 9 k-points, spin-polarised): 17 to 40 s each on 4 vCPUs (Intel Xeon).", "PBEsol+U search for the lowest filling of the orbitals (16 atoms, 9 k-points, spin-polarised, light settings): 36 s on 4 vCPUs (Intel Xeon).", "Together these used 3.1 vCPU-hours."]}}